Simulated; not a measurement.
{"formula": "YBeF5", "space_group": "C2/c", "property": "Bader charges", "method": {"name": "r²SCAN, with Bader's analysis of the density", "program": "our DFT code", "known_error": "In our tests on over 100 crystals, our DFT code's and VASP's mean charges of an element differed by 0.01 e in the median, and by about 0.3 e at most, in perchlorates, where our DFT code's match a calculation with all the electrons."}, "notes": ["Sites are numbered by element in the order of the structure's list, and are given only where an element's atoms differ by 0.05 e or more.", "A Bader charge is not an oxidation state: in a salt it's usually smaller, and in an alloy it also counts how the atoms share the space.", "Our own script averages the atoms' charges, and gives any maximum of the density on a bond between two like atoms of a non-metal or metalloid to those atoms.", "The remaining notes are on the crystal's structure and ground state.", "The gap of a halide in r²SCAN is typically 25 to 35% too narrow, by our tests."], "values": {"mean_charges_e": {"Y": 2.44, "Be": 1.79, "F": -0.84}, "charges_of_unlike_sites_e": {"F1": -0.8, "F2": -0.85, "F3": -0.86}, "mean_basin_volumes_Å3": {"Y": 12.6, "Be": 1.3, "F": 18.1}}, "structure": {"cell": {"a": 8.119, "b": 7.472, "c": 8.012, "beta": 118.07}, "sites": [["Y", "4c", 0.25, 0.25, 0], ["Be", "4e", 0, 0.1434, 0.25], ["F", "4e", 0, 0.665, 0.25], ["F", "8f", 0.0993, 0.2579, 0.1643], ["F", "8f", 0.146, 0.0204, 0.4074]], "relaxed_in": "r²SCAN", "starting_structure": "a calculated one from the Alexandria database"}, "ground_state": {"method": "r²SCAN", "program": "our DFT code", "energy_above_hull_meV_per_atom": 71, "magnetic_order": "none"}, "notes_on_the_results": {"notes": ["The basins leave out 3% of the cell, where the density is under 0.001 electrons per bohr³."]}, "run_times": {"this_property": ["Our DFT code, r²SCAN single point with Bader charges (14 atoms, 180 k-points): 35 s on 4 vCPUs (Intel Xeon)."]}}